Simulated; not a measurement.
{"formula": "Y4SnSbTe2", "space_group": "P2/m", "property": "Mössbauer parameters", "of": {"nucleus": "119Sn"}, "method": {"name": "r²SCAN+rVV10", "program": "dft", "known_error": "In our tests its isomer shifts missed 27 measured ones by 0.12 mm/s on average, and its splittings were typically a quarter off, and too large for tin(II)."}, "notes": ["The parameters are for atoms at rest. Velocities are for the γ ray of 23.87 keV. The splitting has the sign of eQVzz, for the excited level's tabulated quadrupole moment Q of −132 mb (Stone, IAEA, INDC(NDS)-0833, 2021).", "The isomer shift is against CaSnO₃ or SnO₂, from the density at the nucleus by a straight line that is fitted to the measured shifts of 27 sites. How well it ranks similar crystals hasn't been tested.", "Spin–orbit coupling is left out, which can move the gradients at and beside Sn, Sb and Te. In our tests it moved some heavy elements' by next to nothing, and Bi's in Bi₂Se₃ by over half."], "values": {"sites": {"Sn": {"isomer_shift_mm_per_s": 1.85, "quadrupole_splitting_mm_per_s": -0.09, "Vzz_1e21_V_per_m2": 1.13, "asymmetry": 0.22, "Vzz_axis": "at 62° to its shortest bond (to Y)"}}}, "structure": {"cell": {"a": 7.575, "b": 4.37, "c": 7.579, "beta": 109.48}, "sites": [["Y", "2m", 0.2509, 0, 0.7633], ["Y", "2n", 0.2426, 0.5, 0.2363], ["Sn", "1a", 0, 0, 0], ["Sb", "1e", 0.5, 0.5, 0], ["Te", "1f", 0, 0.5, 0.5], ["Te", "1g", 0.5, 0, 0.5]], "relaxed_in": "r²SCAN+rVV10", "starting_structure": "a guess, made by putting other elements into a known structure and scaling its cell"}, "ground_state": {"method": "r²SCAN+rVV10", "program": "dft", "energy_above_hull_meV_per_atom": 1, "magnetic_order": "none"}, "notes_on_the_results": {"notes": ["At Sn, a coarser mesh of k-points changes the quadrupole splitting by 0.01 mm/s.", "By Löwdin's projections, Sn's valence shell holds 1.37 s and 3.42 p electrons, of which the p orbital along the axis of Vzz holds 1.15 electrons, and the two across it 1.13 each on average. These counts move charge from anions to cations, so they compare only between sites with like neighbours, and to about 0.03 electron. In our tests an imbalance of under 0.2 electron followed the gradient poorly. In a few test crystals an s electron was worth about +3.6 mm/s of shift, and a p electron −0.4."]}, "run_times": {"this_property": ["r²SCAN+rVV10 single point with electric field gradients, 2 runs (8 atoms): 20 s (864 k-points) and 34 s (1,760 k-points) on 16 vCPUs (AMD EPYC).", "r²SCAN+rVV10 single point (8 atoms, 384 k-points): 12 s on 16 vCPUs (AMD EPYC).", "Together these used 18 vCPU-minutes."]}}